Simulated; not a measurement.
{"formula": "SrY2PtO6", "space_group": "P2_1/c", "property": "relaxed structure and formation energy", "method": {"name": "r²SCAN", "program": "our DFT code", "known_error": "On oxides and halides in our tests, it missed measured formation enthalpies by 0.07 eV per atom and volumes by 1% on average. Its competing phases and elements may have used one too. Put on one zero, their energies agreed within 0.13 meV per atom in nine of ten, but about one magnetic run in fifty ended in another state."}, "notes": ["The values with spin–orbit coupling rest on a further run, with no atom moved. All the others leave it out. In our tests on six compounds, our DFT code and VASP differed by 0.01 eV per atom on average in the coupling's effect on the formation energy.", "The hull is built from a list of measured and predicted phases of these elements, in the same method. Most of those were relaxed by a learned potential and then loosely by DFT, which in a few left the potential's cell as it was.", "In our tests the cohesive energies of 22 transition metals missed by 0.4 eV per atom on average, and a compound carries its elements' errors in proportion.", "A label such as O1 counts that element's sites, in the structure's order.", "Our list of phases has no other structure of this formula, so none was compared.", "In our tests on compounds of Rh, Ir, Pd, Pt or Au with oxygen or a halogen, the gap in r²SCAN was typically 30 to 50% narrower than HSE06's, which may itself be too wide.", "With spin–orbit coupling a gap in r²SCAN is usually too narrow, so it needn't be nearer the real one than the gap without."], "caution": "Some of these results are doubtful; see the notes after them.", "structure": {"cell": {"a": 5.551, "b": 6.01, "c": 9.994, "beta": 124.19}, "sites": [["Sr", "2a", 0, 0, 0], ["Y", "4e", 0.2284, 0.0373, 0.7188], ["Pt", "2d", 0.5, 0, 0.5], ["O", "4e", 0.1468, 0.1233, 0.2887], ["O", "4e", 0.2076, 0.6568, 0.0233], ["O", "4e", 0.457, 0.2382, 0.1195]], "relaxed_in": "r²SCAN", "before_relaxation": {"source": "a guess, made by putting other elements into a known structure and scaling its cell", "space_group": "P2_1/c", "cell": {"a": 5.654, "b": 5.927, "c": 9.855, "beta": 124.4}, "sites": [["Sr", "2a", 0, 0, 0], ["Y", "4e", 0.2672, 0.0587, 0.7487], ["Pt", "2d", 0.5, 0, 0.5], ["O", "4e", 0.1512, 0.0478, 0.2666], ["O", "4e", 0.2648, 0.6867, 0.0557], ["O", "4e", 0.3852, 0.2142, 0.0644]]}}, "values": {"formation_energy_eV_per_atom": -2.696, "energy_above_hull_meV_per_atom": 126, "cohesive_energy_eV_per_atom": 5.97, "band_gap_eV": 2.51, "gap_is_direct": false, "least_direct_gap_eV": 2.68, "density_g_per_cm3": 6.7, "volume_Å3_per_atom": 13.79, "magnetic_order": "none", "formation_energy_with_spin_orbit_eV_per_atom": -2.706, "band_gap_with_spin_orbit_eV": 2.38, "least_direct_gap_with_spin_orbit_eV": 2.56, "dimensions_of_bonding": 3, "is_polar": false, "nearest_neighbours_Å": {"Pt–O": 2.0, "Y–O": 2.22, "Sr–O": 2.31}, "neighbours": {"Sr": "6 O (2 at 2.31, 2 at 2.55 and 2 at 2.63 Å) [2 more O at 3.49 Å]", "Y": "6 O at 2.22 to 2.41 Å", "Pt": "6 O (2 at 2.00, 2 at 2.05 and 2 at 2.07 Å) [PtO₆ octahedron, angles 85 to 95°]", "O1": "1 Pt at 2.05 Å, 2 Y at 2.26 and 2.28 Å and 1 Sr at 2.63 Å", "O2": "1 Pt at 2.00 Å, 2 Y at 2.22 and 2.38 Å and 1 Sr at 2.31 Å", "O3": "1 Pt at 2.07 Å, 2 Y at 2.29 and 2.41 Å and 1 Sr at 2.55 Å"}, "shortest_distances_of_other_pairs_Å": {"Y–Pt": 3.29, "Sr–Y": 3.32, "Y–Y": 3.65}, "lowest_mixture_of_other_formulas": [{"formula": "Y2Pt2O7", "space_group": "Fd-3m", "share_of_atoms": 0.412, "formation_energy_eV_per_atom": -2.247, "structure_is_from": "the Materials Project"}, {"formula": "Y2O3", "space_group": "Ia-3", "share_of_atoms": 0.312, "formation_energy_eV_per_atom": -3.871, "structure_is_from": "the Materials Project"}, {"formula": "Sr4PtO6", "space_group": "R-3c", "share_of_atoms": 0.275, "formation_energy_eV_per_atom": -2.488, "structure_is_from": "the Materials Project"}], "energy_above_that_mixture_meV_per_atom": 126}, "notes_on_the_results": {"notes": ["DFT reaches this structure both by itself and after a learned potential has taken the relaxation's first steps. No distortion of lower symmetry was looked for, except any that an order of spins or orbitals brings, so the crystal may be unstable against one.", "The crystal's relaxation moved far from the starting structure.", "The formation energy is relative to fcc Sr (ferromagnetic in r²SCAN, unlike the real metal; the moments lower it by about 8 meV per atom), hcp Y (ferromagnetic in r²SCAN, unlike the real metal; the moments lower it by about 40 meV per atom), fcc Pt and O₂ molecules.", "No moments survive from a start with parallel spins.", "The band gap is indirect, from the zone-boundary point k = (0.5, 0, −1) to Γ. The least direct gap lies at a point near k = (0.43, 0.43, −0.89). Here k is in the reciprocal axes of the conventional cell."]}, "run_times": {"relaxation_and_ground_state": ["The learned potential PET-MAD, first guess at the structure, which DFT may not use (20 atoms): 14 s on 4 vCPUs (AMD EPYC).", "Our DFT code, r²SCAN single point, 3 runs (20 atoms): from 11 s (24 k-points) to 20 s (36 k-points, spin-polarised) on 4 vCPUs (AMD EPYC), summing to 50 s.", "Our DFT code, r²SCAN single point (20 atoms, 140 k-points): 12 s on 16 vCPUs (AMD EPYC).", "Our DFT code, r²SCAN relaxation, 2 runs (20 atoms): 13 s (36 k-points, 6 steps) and 15 s (24 k-points, 9 steps) on 16 vCPUs (AMD EPYC).", "Our DFT code, r²SCAN single point with band energies, 2 runs (20 atoms, 36 k-points): 12 s (bands at 55 k-points) and 14 s (bands at 97 k-points) on 16 vCPUs (AMD EPYC).", "Our DFT code, r²SCAN+SOC single point with band energies, 2 runs (20 atoms, 24 k-points): 19 s (bands at 13 k-points) and 20 s (with a search for the band edges over many further k-points) on 16 vCPUs (AMD EPYC).", "Together these used 32 vCPU-minutes."]}}